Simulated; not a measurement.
{"material": "amorphous Nb₅₇Pb₂₂Ba₂₁ oxide", "family": "optical oxide films and glasses", "design": {"base": "Nb", "second": "Pb", "second_percent": 22, "third": "Ba", "third_percent": 21, "fourth": null, "fourth_percent": 0}, "nominal_atomic_percent": {"Ba": 7.36, "Nb": 19.96, "O": 64.97, "Pb": 7.71}, "method": "One cell of this glass, which learned potentials quenched from the melt and DFT then relaxed. One cell's values scatter about the glass's. Springs kept the hot anions from pairing. So fast a quench leaves more disorder than a real glass has, and the composition may really crystallise or unmix. VASP then calculated the cells in r²SCAN+rVV10 at one k-point, without spin. A cell counts as relaxed if no force is over 0.15 eV/Å. A learned potential proposes how the ions follow a strain or a field, and directions in which it slides are pinned. That can leave one cell's modulus a fifth too high. The moduli are Voigt's averages, an upper bound. Neighbours are counted within 1.32 times the cation's usual distance to its three nearest anions, and their means are over the cations. The mean bond length averages each kind of bond's median. The formation energy is from the elements' crystals and molecules, whose runs had their own cutoff and k-meshes, with no correction. The electrons' responses are plain r²SCAN's. The spectrum is of independent electrons on a finer mesh, with the empty bands raised by HSE06's shift. Tauc's line is fitted where α is 30,000 to 200,000 per cm, and no gap is given where it ends well below the cells' lowest transitions. The index is at 633 nm, from ε∞ in a finite field, with that spectrum's dispersion.", "check_against_measurements": {"summary": "Against measurements on dense films and bulk glasses of oxides and oxynitrides, this method's mean error, and its root-mean-square error in a change, were: density 1% low and 5% (45 cases); Young's modulus 18% low and 21% (29 cases); index 1% high and 3% (34 cases); dielectric constant κ 3% low and 37% (76 cases); Tauc gap 13% low and 23% (31 cases, and 1 with no value). Over amorphous materials of all sorts, they were 1% high and 2% for 50 bond lengths, and 1% high and 13% for 53 coordination numbers. No formation energy or thermal conductivity was compared.", "properties": {"density": {"bar": "met", "least_change_taken_as_resolved": "12%"}, "Young's modulus": {"bar": "missed, with an error in a change of 21% (23% among films), against a bar of 11% and 64% for predicting no change", "least_change_taken_as_resolved": "26%"}, "refractive index": {"bar": "missed, with an error in a change of 4.1% among films, against a bar of 3.5% and 19% for predicting no change", "least_change_taken_as_resolved": "7%"}, "dielectric constant κ": {"bar": "missed, with an error in a change of 37% (45% among films), against a bar of 15% and 90% for predicting no change", "least_change_taken_as_resolved": "57%"}, "Tauc gap": {"bar": "missed, with an error in a change of 23%, against a bar of 9% and 39% for predicting no change", "least_change_taken_as_resolved": "26%"}, "mean bond length": {"bar": "missed, with an error in a change of 2.7% among films, against a bar of 2% and 22% for predicting no change", "least_change_taken_as_resolved": "4%"}, "mean coordination number": {"bar": "missed, with an error in a change of 13% (15% among films), against a bar of 10% and 69% for predicting no change", "least_change_taken_as_resolved": "17%"}}}, "atoms_in_the_cell": {"Ba": 7, "Nb": 20, "O": 65, "Pb": 8}, "density_g_per_cm3": 5.513, "youngs_modulus_gpa": 55.908, "mean_coordination": 6.0, "mean_bond_length_angstrom": 2.292, "formation_energy_ev_per_atom": -2.755, "bulk_modulus_gpa": 47.474, "shear_modulus_gpa": 21.442, "hse06_gap_between_levels_at_gamma_ev": 4.147, "failures": ["It gave no response to a field. The electrons didn't reach self-consistency."], "structure_from_the_learned_potential": {"cubic_cell_side_angstrom": 11.898, "positions_angstrom": {"Ba": [[10.145, 11.203, 8.814], [9.681, 6.715, 10.663], [6.193, 4.644, 8.919], [0.422, 4.123, 5.833], [8.223, 5.731, 4.747], [3.312, 6.754, 2.418], [1.352, 1.528, 9.846]], "Nb": [[2.199, 10.079, 8.888], [9.458, 3.104, 11.353], [3.399, 3.746, 11.501], [3.817, 9.591, 11.732], [8.508, 8.11, 7.554], [0.472, 9.868, 3.974], [6.103, 3.846, 1.289], [6.568, 7.52, 1.347], [9.278, 10.535, 4.845], [4.426, 0.918, 7.573], [9.809, 3.081, 8.138], [11.601, 7.805, 7.225], [2.375, 0.65, 5.367], [9.759, 11.792, 0.492], [11.562, 7.001, 3.017], [4.286, 6.277, 6.127], [7.567, 9.601, 11.01], [7.582, 1.44, 6.688], [9.236, 8.926, 1.975], [0.609, 5.015, 0.287]], "O": [[9.432, 1.257, 7.172], [0.512, 10.303, 2.216], [3.024, 3.849, 9.735], [1.292, 8.471, 8.47], [9.767, 1.717, 0.947], [4.377, 6.629, 7.973], [0.222, 8.924, 5.874], [8.246, 11.559, 11.262], [7.132, 2.509, 5.231], [5.291, 3.76, 11.242], [10.579, 4.444, 0.278], [5.82, 5.254, 5.784], [8.07, 9.445, 9.166], [4.146, 7.823, 5.166], [9.937, 1.791, 10.102], [4.204, 0.699, 5.294], [1.213, 3.328, 11.79], [11.316, 11.55, 11.465], [7.368, 7.766, 11.228], [4.9, 2.644, 7.155], [9.249, 9.961, 6.572], [3.398, 1.864, 0.04], [7.72, 3.242, 11.886], [1.974, 10.826, 4.649], [2.422, 1.134, 7.185], [5.794, 10.128, 10.691], [11.624, 2.891, 8.119], [8.16, 0.095, 5.037], [2.344, 10.723, 10.704], [2.618, 5.46, 0.122], [7.919, 6.708, 8.527], [4.371, 11.184, 0.721], [4.331, 4.072, 1.786], [11.072, 11.168, 4.608], [6.259, 0.194, 7.318], [10.422, 8.401, 8.624], [1.698, 2.049, 4.494], [1.174, 7.956, 3.608], [9.311, 4.236, 9.698], [10.822, 7.647, 1.36], [9.833, 7.235, 6.457], [9.513, 11.008, 2.196], [4.207, 0.98, 9.35], [3.657, 10.6, 7.771], [7.084, 8.199, 6.31], [5.924, 1.812, 1.679], [0.782, 5.688, 2.091], [7.601, 2.672, 8.084], [0.817, 11.187, 8.505], [10.822, 5.802, 4.14], [2.989, 5.117, 5.539], [10.563, 8.757, 3.586], [2.51, 8.874, 0.886], [7.194, 3.965, 2.822], [4.922, 8.156, 0.601], [7.34, 9.407, 1.269], [9.539, 9.447, 0.075], [8.195, 9.383, 3.803], [8.43, 7.227, 2.117], [9.655, 4.129, 6.679], [0.542, 6.177, 7.387], [5.903, 7.49, 3.089], [6.441, 5.717, 0.842], [0.327, 6.184, 10.802], [3.577, 8.691, 9.946]], "Pb": [[7.871, 1.75, 3.041], [5.284, 8.947, 8.458], [3.73, 1.015, 2.028], [4.904, 3.298, 4.909], [0.406, 9.414, 0.083], [5.659, 0.83, 11.21], [5.893, 9.263, 4.573], [2.228, 6.372, 9.29]]}}, "structure_relaxed_by_dft": {"cubic_cell_side_angstrom": 11.845, "positions_angstrom": {"Ba": [[10.109, 11.146, 8.789], [9.59, 6.641, 10.629], [6.082, 4.59, 8.827], [0.4, 4.095, 5.805], [8.132, 5.848, 4.644], [3.286, 6.732, 2.418], [1.358, 1.515, 9.833]], "Nb": [[2.202, 10.049, 8.849], [9.423, 3.058, 11.34], [3.408, 3.754, 11.464], [3.784, 9.584, 11.683], [8.479, 8.075, 7.523], [0.525, 9.798, 3.945], [6.082, 3.852, 1.29], [6.524, 7.49, 1.324], [9.273, 10.476, 4.793], [4.387, 0.929, 7.531], [9.74, 3.044, 8.121], [11.569, 7.774, 7.206], [2.37, 0.643, 5.322], [9.757, 11.721, 0.519], [11.503, 6.954, 3.033], [4.226, 6.272, 6.06], [7.512, 9.604, 10.962], [7.534, 1.402, 6.656], [9.211, 8.867, 1.967], [0.629, 5.026, 0.28]], "O": [[9.398, 1.237, 7.151], [0.461, 10.153, 2.164], [3.126, 3.907, 9.677], [1.247, 8.453, 8.464], [9.768, 1.683, 1.004], [4.32, 6.62, 7.911], [0.255, 8.882, 5.843], [8.214, 11.517, 11.253], [7.082, 2.486, 5.208], [5.316, 3.648, 11.187], [10.569, 4.386, 0.277], [5.775, 5.268, 5.743], [8.014, 9.429, 9.126], [4.107, 7.824, 5.106], [9.92, 1.736, 10.115], [4.199, 0.73, 5.246], [1.274, 3.337, 11.738], [11.311, 11.479, 11.438], [7.321, 7.759, 11.176], [4.872, 2.658, 7.111], [9.252, 9.905, 6.523], [3.39, 1.849, 0.015], [7.698, 3.159, 0.119], [2.044, 10.771, 4.517], [2.394, 1.123, 7.151], [5.736, 10.099, 10.654], [11.564, 2.893, 8.125], [8.153, 0.087, 5.017], [2.395, 10.741, 10.645], [2.614, 5.501, 0.076], [7.846, 6.684, 8.491], [4.34, 11.13, 0.779], [4.269, 4.092, 1.708], [11.076, 11.099, 4.581], [6.207, 0.154, 7.25], [10.349, 8.357, 8.608], [1.682, 2.046, 4.47], [1.191, 7.878, 3.621], [9.199, 4.175, 9.707], [10.792, 7.6, 1.346], [9.8, 7.194, 6.436], [9.478, 10.933, 2.234], [4.194, 0.99, 9.311], [3.633, 10.566, 7.7], [7.052, 8.188, 6.269], [5.842, 1.814, 1.735], [0.784, 5.658, 2.084], [7.545, 2.603, 8.083], [0.815, 11.154, 8.47], [10.754, 5.732, 4.124], [2.943, 5.116, 5.447], [10.506, 8.674, 3.599], [2.482, 8.806, 0.862], [7.11, 4.004, 2.854], [4.895, 8.125, 0.594], [7.311, 9.37, 1.279], [9.522, 9.413, 0.081], [8.163, 9.285, 3.799], [8.407, 7.164, 2.065], [9.566, 4.098, 6.675], [0.571, 6.157, 7.339], [5.915, 7.423, 3.091], [6.422, 5.687, 0.77], [0.287, 6.195, 10.758], [3.538, 8.647, 9.891]], "Pb": [[7.846, 1.755, 3.036], [5.278, 8.917, 8.391], [3.657, 1.02, 2.04], [4.888, 3.293, 4.837], [0.373, 9.274, 0.007], [5.637, 0.917, 11.192], [5.866, 9.267, 4.538], [2.262, 6.399, 9.306]]}}, "run_times": ["melt and quench on the learned potential PET-MAD-S 1.6 (with VASP's single points, to correct its pressure), 6 runs (98 to 102 atoms): 6,054 to 7,083 s each on 4 vCPUs (AMD EPYC).", "r²SCAN+rVV10 relaxation in VASP, 6 runs (98 to 102 atoms): 384 to 2,083 s each on 16 vCPUs (AMD EPYC, Intel Xeon).", "r²SCAN response to a field in VASP, with no result: 5,437 s on 16 vCPUs (Intel Xeon).", "r²SCAN+rVV10 elastic constants in VASP, 6 runs (98 to 102 atoms): 914 to 2,015 s each on 16 vCPUs (AMD EPYC, Intel Xeon).", "HSE06 levels in VASP, 4 runs (100 atoms): 388 to 491 s each on 16 vCPUs (AMD EPYC, Intel Xeon).", "r²SCAN optical spectrum in VASP, 4 runs (100 atoms): 872 to 1,733 s each on 16 vCPUs (AMD EPYC).", "r²SCAN response to a field in VASP, 3 runs (100 atoms): 2,073 to 5,742 s each on 16 vCPUs (AMD EPYC, Intel Xeon).", "r²SCAN response to a field in VASP (again, by damped steps, as the Born charges had missed their sum rule), 2 runs (100 atoms): 5,261 to 6,802 s each on 16 vCPUs (AMD EPYC, Intel Xeon).", "r²SCAN+rVV10 force constants in VASP, 2 runs (100 atoms): 723 to 1,101 s each on 16 vCPUs (AMD EPYC, Intel Xeon).", "r²SCAN response to a field in VASP (again, by damped steps, as the Born charges had missed their sum rule), with no result: 4,936 s on 16 vCPUs (Intel Xeon)."]}